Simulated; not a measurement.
{"formula": "CaRh4In3", "space_group": "P4/mmm", "property": "electric field gradients and quadrupole couplings", "method": {"name": "r²SCAN", "program": "dft", "known_error": "In our tests on 74 crystals, 83 quadrupole couplings of various elements lay typically 10% from the measured ones, and within 25% four times in five, though small ones can be far off."}, "notes": ["The gradients are for atoms at rest. Vzz is the tensor's principal value of largest size. A coupling is the size of eQVzz/h, for the isotope's tabulated quadrupole moment Q (Stone, IAEA, INDC(NDS)-0833, 2021). A site's number counts its element's sites in the structure's order.", "Spin–orbit coupling is left out, which can move the gradients at and beside In. In our tests it moved some heavy elements' by next to nothing, and Bi's in Bi₂Se₃ by over half."], "caution": "Some of these results are doubtful; see the notes after them.", "structure": {"cell": {"a": 4.568, "c": 6.521}, "sites": [["Ca", "1a", 0, 0, 0], ["Rh", "4i", 0, 0.5, 0.2643], ["In", "1b", 0, 0, 0.5], ["In", "1c", 0.5, 0.5, 0], ["In", "1d", 0.5, 0.5, 0.5]], "relaxed_in": "r²SCAN", "starting_structure": "a calculated one from the Alexandria database"}, "values": {"sites": {"Ca": {"Vzz_1e21_V_per_m2": 0.21, "asymmetry": 0.0, "isotope": "43Ca", "quadrupole_coupling_size_MHz": 0.21, "highest_NQR_line_MHz": 0.045}, "Rh": {"Vzz_1e21_V_per_m2": -0.54, "asymmetry": 0.4}, "In1": {"Vzz_1e21_V_per_m2": -3.95, "asymmetry": 0.0, "Vzz_axis": "along c", "isotope": "115In", "quadrupole_coupling_size_MHz": 73.8, "highest_NQR_line_MHz": 12.3}, "In2": {"Vzz_1e21_V_per_m2": 5.17, "asymmetry": 0.0, "Vzz_axis": "along c", "isotope": "115In", "quadrupole_coupling_size_MHz": 96.5, "highest_NQR_line_MHz": 16.1}, "In3": {"Vzz_1e21_V_per_m2": 1.3, "asymmetry": 0.0, "Vzz_axis": "along c", "isotope": "115In", "quadrupole_coupling_size_MHz": 24.3, "highest_NQR_line_MHz": 4.05}}}, "ground_state": {"method": "r²SCAN", "program": "dft", "energy_above_hull_meV_per_atom": 0, "magnetic_order": "none"}, "notes_on_the_results": {"notes": ["By Löwdin's projections, In1's p orbital along the axis of Vzz holds 0.75 electrons, and the two across it 0.67 each on average; In2's p orbital along the axis of Vzz holds 0.65 electrons, and the two across it 0.76 each on average; In3's p orbital along the axis of Vzz holds 0.70 electrons, and the two across it 0.71 each on average. These counts move charge from anions to cations, so they compare only between sites with like neighbours, and to about 0.03 electron. In our tests an imbalance of under 0.2 electron followed the gradient poorly.", "At Ca and Rh, a coarser mesh of k-points may change the gradient by up to a quarter, or by 0.04 × 10²¹ V/m² where it is small."]}, "run_times": {"this_property": ["r²SCAN single point with electric field gradients (8 atoms, 2,916 k-points): 14 s on 16 vCPUs (AMD EPYC).", "r²SCAN single point with electric field gradients (8 atoms, 1,372 k-points): 26 s on 4 vCPUs (AMD EPYC).", "r²SCAN single point (8 atoms, 640 k-points): 19 s on 4 vCPUs (AMD EPYC).", "Together these used 6.7 vCPU-minutes."]}}